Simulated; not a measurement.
{"series": "Guests put into the same voids of amorphous Ta₄N, in which only the guest changes", "guest": "Au", "host": "amorphous Ta₄N", "what": "One extra Au atom, put in turn into each cell's roomiest void and the roomiest that lies 4.5 Å or more from that, and the lowest way that was found out of the place in which it comes to rest. That can be the site of a host atom, which it has pushed away. These are single hops, often uphill or with neighbours moving too, and not a path across the film.", "method": "Plane-wave PAW DFT in our DFT code, in neutral cells at the host's own lattice, with a Gaussian smearing of 0.1 eV and no vibrational terms. r²SCAN relaxed the atoms to about 0.025 eV/Å, and ran climbing-image elastic bands to 0.06, at the one k-point (¼, ¼, ¼) and without the program's default test that a top has only one unstable direction. Its energies are single points with a search for lower electronic states, on a shifted 2×2×2 mesh, with a smooth cutoff centred on 510 eV, and are extrapolated to no smearing. PBEsol and RPBE have the same structures, scaled to the host's volume in that functional, with no relaxation or search of their own, so a very low barrier can come out negative. They start from r²SCAN's state, or for a foreign guest from V to Ni afresh, with a moment on it.", "search": "The learned potential PET-MAD-S 1.6 let the guest fall, up to six times, to any lower state that it found within 2 Å or behind a barrier under 0.3 eV. It then pulled it in up to 16 directions until it rested in a well 2 Å or more away, and relaxed up to six of those paths. r²SCAN ran up to four of the lowest. From r²SCAN's start, another learned potential then made bands to up to 32 points around the guest, and r²SCAN ran up to three of the lowest. Where r²SCAN met a lower start, both searches proposed again from there, for up to six rounds in all. r²SCAN's lowest band from the last start that moves the guest 1.8 Å or more is given, with any that ends in a well preferred.", "definitions": "The solution energy is the cell's with the guest, less the host's and that of an atom of the guest's element. Where the host relaxed to a lower state once the guest was taken out, that state is the reference (host_settled_by_eV). The barrier is the path's top over its start, and the top over the element is the sum of those two. Any settling of the glass along the path counts in its top and end. An element's reference is its crystal, relaxed in each functional: face-centred cubic Au. A rate is (kT/h) exp(−barrier/kT), with that prefactor assumed, for a guest that is already at the start. It ignores the hop back, and so is no rate of diffusion. Neighbours lie within 0.45 Å of the sum of the two covalent radii. Charges and volumes are Bader's, and are null where the program warned of unstable basins at or beside the guest, and for Be, whose charges proved erratic. Moments are Hirshfeld's, and in a host that is otherwise no magnet a small one on the cell alone may be an artefact. atoms_near lists those within 3.6 Å of the guest, by their x, y and z from it in Å. band is at the one k-point, and gives each image's distance of the guest from its start in Å, and its energy in eV. Of the other bands, an unfinished one was usually stopped as too high, so its top is no saddle, and one to no well ends under 0.05 eV below its top. band's_warnings are the program's own codes. estimated_change_at_a_relaxed_volume_eV comes from the pressures and the bulk modulus, and isn't included in any value.", "lab_check": "This missed its check. It rests on three loose measurements of Cu's activation energy, with a mark of 25% on average. The last probably includes the energy of solution, and our mean top over the element is 58% under it. We found no value that we could use for amorphous Ta–N, Ta–Si–N, Ti–Si–N, W–N or a carbide. In 32 scored cases in metallic glasses the same barrier was on average 53% off, and too low in all. So these single hops' barriers and rates shouldn't be taken for those of long-range diffusion. No solution energy was checked.", "known_errors": "Sites differ, so in nitrides and carbides a case's mean solution energy has a standard error of about 0.24 eV (34% of its typical size), and its mean barrier one of 0.23 eV (18%). In other hosts those are 0.16 eV (26%) and 0.18 eV (16%). A missed path leaves a barrier too high, and a missed site leaves a solution energy too high and usually its barrier too low. A settling of the glass that no run exposed counts as binding, and leaves a solution energy too low. The later rounds of the search lowered the first round's top by over 0.1 eV in 161 of 791 voids. In 5% of hops the motion across the top is chiefly the host's, so the barrier of the guest's own step may differ. In 15 cases, a search twice as hard from another seed moved 90 solution energies by a mean of 0.24 eV (31% of their mean size): 22 down and 14 up by over 0.1 eV, and at worst by 2.0. It moved 88 barriers by a mean of 0.29 eV (22% of their mean size): 22 down and 24 up by over 0.1 eV, and at worst by 2.5. It moved those 15 cases' mean barriers by a mean of 0.16 eV (12% of their mean size). Going from the one k-point to the mesh moved 1309 barriers of voids and vacancies by a mean of 0.05 eV (5% of their mean size), and a 3×3×3 mesh then moved 16 voids' barriers by a mean of 0.02 eV (1% of their mean size). VASP's r²SCAN, on the same structures, differed from 23 barriers by a mean of 0.005 eV (0.5% of their mean size). The test of a top's order left 13 voids' barriers unchanged, 12 of them in metallic glasses. Three more, in trial cells of nitrides, gave no comparison, as the repeat found a lower start. No larger cell was tried.", "the_host": {"cells": "3 periodic cells with no surface, chosen from four or five for a low energy and no strong Bragg peak, though so small a cell can be partly ordered or demixed. Learned potentials quenched them from the melt (NEP89, under 1 GPa, at about 200 K/ps; PET-MAD-S 1.6 at about 300 K/ps), with springs to keep hot anions from pairing. The learned PET-MAD-S 1.6 annealed each briefly and kept whichever of 650 or more local disturbances, swaps of unlike atoms among them, lowered it, and r²SCAN relaxed it to about zero stress. Such a glass can still settle further, and a deposited film can be more porous, less pure or crystalline.", "atoms_in_a_cell": {"N": 20, "Ta": 80}, "in_r²SCAN_without_spin": {"density_g_cm3": 15.5, "one_cell's_rough_bulk_modulus_GPa": 220, "states_at_the_Fermi_level_per_eV_and_atom": 0.56, "mean_Bader_charges_e": {"N": -1.79, "Ta": 0.45}}}, "over_the_voids": {"top_over_the_element_eV": {"count": 6, "mean": {"r²SCAN": 1.87, "PBEsol": 1.73, "RPBE": 1.81}, "r²SCAN's_range": [1.02], "r²SCAN's_standard_error": 0.31, "methods'_agreement_beyond_0.05_eV": {"on_each_member's_sign": {"agree": 6, "disagree": 0}, "on_each_pair's_order": {"agree": 14, "disagree": 0, "too_close_to_tell": 1}}}}, "voids": [{"cell": 1, "top_over_the_element_eV": {"r²SCAN": 1.21, "PBEsol": 1.02, "RPBE": 1.2}, "in_r²SCAN": {"start's_distance_from_the_void_Å": 0.8, "at_the_start": {"neighbours": {"Ta": {"count": 11, "shortest_Å": 2.62, "mean_Å": 2.93}}, "charge_e": -1.67, "volume_Å³": 22.0, "moment_μB": 0.0, "atoms_near": "Ta -1.24 -2.15 0.83; Ta 2.64 -0.32 -0.38; Ta 1.31 2.20 0.90; Ta -1.18 0.16 -2.45; Ta -1.49 2.34 -0.09; Ta 0.65 -1.99 -2.12; Ta 1.22 -1.06 2.60; Ta -3.04 -0.02 -0.36; Ta -1.28 0.51 2.76; N 0.96 1.02 2.83; Ta 1.08 2.27 -2.01; Ta 1.57 -2.84 0.28; N -2.75 1.25 1.26; N 2.18 -0.36 -2.42; N -0.83 -1.61 2.88; N 0.25 3.47 -0.43"}, "host_atoms_displaced_over_1_Å_at_the_start": {"N": 2}, "rise_in_the_cell's_pressure_on_insertion_GPa": 1.93, "estimated_change_at_a_relaxed_volume_eV": {"solution_energy": -0.08, "barrier": -0.02}, "at_the_top": {"neighbours": {"Ta": {"count": 10, "shortest_Å": 2.63, "mean_Å": 3.04}}, "charge_e": -1.26, "volume_Å³": 23.9, "moment_μB": 0.0, "atoms_near": "Ta -0.03 -2.58 0.51; Ta -0.83 2.28 1.14; Ta 1.07 0.60 -2.43; Ta 1.64 2.49 -0.10; Ta -1.27 -2.00 -1.85; Ta 3.15 -0.15 -0.35; Ta -1.10 2.46 -1.72; Ta -0.56 -0.98 3.03; N -0.84 1.08 3.04; Ta 1.40 1.25 2.77; Ta -2.92 0.21 -1.78; N 0.19 -1.09 -3.32; N 3.03 1.52 1.16"}, "moving_most_across_the_top": "the guest", "at_the_end": {"neighbours": {"Ta": {"count": 9, "shortest_Å": 2.61, "mean_Å": 2.92}}, "charge_e": -1.54, "volume_Å³": 24.1, "moment_μB": 0.0}, "jump_Å": 2.66, "neighbours_left_behind": 6, "other_atoms_that_moved_over_1_Å": ["Ta 2.4", "Ta 1.9", "N 1.4", "Ta 1.3"], "band": [[0.0, 0.0], [0.0, 1.6], [0.1, 1.99], [0.3, 1.66], [0.7, 1.75], [1.9, 2.24], [2.7, 1.96]], "other_bands'_tops_eV": ["3.35", "2.79 (to no well)", "2.83 (unfinished)", "2.94 (unfinished)", "3.54 (unfinished)"], "moved_with_spin": false, "rise_in_the_cell's_pressure_from_start_to_top_GPa": 0.25}}, {"cell": 1, "top_over_the_element_eV": {"PBEsol": 2.78, "RPBE": 2.99}, "in_r²SCAN": {"start's_distance_from_the_void_Å": 0.9, "at_the_start": {"neighbours": {"Ta": {"count": 11, "shortest_Å": 2.67, "mean_Å": 2.96}}, "charge_e": -1.57, "volume_Å³": 22.4, "moment_μB": 0.0, "atoms_near": "Ta 1.10 -0.18 2.42; Ta -2.22 1.54 -0.10; Ta -2.13 -1.71 -0.01; Ta 1.64 0.11 -2.21; Ta 1.51 2.33 -0.30; Ta 1.79 -2.39 -0.22; Ta -0.78 1.64 -2.44; Ta 3.03 -0.02 0.35; Ta -1.99 -0.19 2.33; N -0.46 -3.07 -0.01; Ta -0.55 2.72 1.80; Ta -0.39 -2.76 -2.12; N 1.62 -2.14 -2.33; Ta -0.45 -2.82 2.13"}, "host_atoms_displaced_over_1_Å_at_the_start": {"N": 2, "Ta": 2}, "rise_in_the_cell's_pressure_on_insertion_GPa": 1.15, "estimated_change_at_a_relaxed_volume_eV": {"solution_energy": -0.03, "barrier": -0.05}, "at_the_top": {"neighbours": {"Ta": {"count": 10, "shortest_Å": 2.56, "mean_Å": 2.91}}, "charge_e": -1.53, "volume_Å³": 22.6, "moment_μB": 0.0, "atoms_near": "Ta 1.51 0.09 -2.06; Ta -1.70 1.09 1.73; Ta 0.31 -2.09 1.72; Ta -2.68 -0.30 -0.55; Ta 1.59 0.43 2.44; Ta 2.29 -1.85 -0.15; Ta -1.04 2.55 -1.18; Ta 0.06 -2.11 -2.27; Ta 1.37 2.69 0.78; Ta -1.45 0.13 -2.99; N 2.63 1.98 -0.88"}, "moving_most_across_the_top": "Ta, 2.6 Å from the guest", "at_the_end": {"neighbours": {"Ta": {"count": 11, "shortest_Å": 2.68, "mean_Å": 2.96}}, "charge_e": -1.65, "volume_Å³": 23.2, "moment_μB": 0.0}, "jump_Å": 2.15, "neighbours_left_behind": 4, "other_atoms_that_moved_over_1_Å": ["Ta 2.2", "Ta 1.7"], "band": [[0.0, 0.0], [0.1, 0.08], [0.4, 1.49], [1.1, 3.26], [1.9, 4.04], [2.1, 3.55], [2.1, 3.26]], "other_bands'_tops_eV": ["4.10", "4.47", "4.24 (unfinished)", "4.65 (unfinished)"], "moved_with_spin": false, "rise_in_the_cell's_pressure_from_start_to_top_GPa": 0.79}}, {"cell": 2, "top_over_the_element_eV": {"r²SCAN": 2.29, "PBEsol": 2.21, "RPBE": 2.17}, "in_r²SCAN": {"start's_distance_from_the_void_Å": 0.5, "at_the_start": {"neighbours": {"Ta": {"count": 8, "shortest_Å": 2.61, "mean_Å": 2.8}}, "charge_e": -1.35, "volume_Å³": 21.3, "moment_μB": 0.0, "atoms_near": "Ta -1.81 -1.74 -0.73; Ta 2.13 -0.88 1.38; Ta -0.12 2.59 -0.78; Ta -2.38 1.09 0.80; Ta 1.50 -1.79 -1.49; Ta 2.31 1.05 -1.15; N -1.07 1.20 2.36; Ta -0.81 -1.06 2.55; N 1.25 -0.04 -2.64; N 2.47 1.15 1.31; N -2.65 -1.07 1.40; Ta 0.92 1.24 2.84; N 0.99 -2.38 2.39; Ta 0.16 -3.48 0.70; N -2.14 -0.57 -2.79"}, "host_atoms_displaced_over_1_Å_at_the_start": {"N": 1}, "rise_in_the_cell's_pressure_on_insertion_GPa": 2.16, "estimated_change_at_a_relaxed_volume_eV": {"solution_energy": -0.11, "barrier": -0.13}, "at_the_top": {"neighbours": {"Ta": {"count": 9, "shortest_Å": 2.6, "mean_Å": 2.97}}, "charge_e": -1.41, "volume_Å³": 24.5, "moment_μB": 0.0, "atoms_near": "Ta -2.16 -1.43 -0.13; Ta 1.88 -0.54 1.91; Ta 2.11 1.73 -0.27; Ta 1.89 -0.33 -1.99; Ta -0.40 2.88 -0.13; Ta -2.58 1.32 1.26; Ta -0.63 -0.80 -3.00; Ta -1.02 -0.77 2.97; N -2.38 -0.33 -2.18; N -1.26 1.43 2.79; N 2.29 1.49 2.04; Ta -0.11 -3.21 1.17; N -2.90 -0.85 1.90; N 0.74 -2.07 2.85"}, "moving_most_across_the_top": "N, 3.9 Å from the guest", "at_the_end": {"neighbours": {"Ta": {"count": 10, "shortest_Å": 2.75, "mean_Å": 2.92}}, "charge_e": -1.66, "volume_Å³": 24.4, "moment_μB": 0.0}, "jump_Å": 2.51, "neighbours_left_behind": 4, "other_atoms_that_moved_over_1_Å": ["Ta 2.5", "Ta 1.9", "N 1.9"], "band": [[0.0, 0.0], [0.0, 0.16], [0.1, 0.59], [0.1, 1.11], [0.2, 1.3], [0.4, 1.19], [0.5, 1.48], [0.7, 1.78], [1.1, 1.47], [2.0, 0.69], [2.5, 0.44]], "other_bands'_tops_eV": ["3.05 (unfinished)", "6.02 (unfinished)", "6.45 (unfinished)"], "moved_with_spin": false, "rise_in_the_cell's_pressure_from_start_to_top_GPa": 1.08}}, {"cell": 2, "top_over_the_element_eV": {"r²SCAN": 1.99, "PBEsol": 1.84, "RPBE": 1.9}, "in_r²SCAN": {"start's_distance_from_the_void_Å": 0.3, "at_the_start": {"neighbours": {"Ta": {"count": 10, "shortest_Å": 2.59, "mean_Å": 2.81}}, "charge_e": -1.84, "volume_Å³": 21.5, "moment_μB": 0.0, "atoms_near": "Ta -2.36 -0.66 0.83; Ta 1.99 -0.09 -1.72; Ta -0.35 -2.37 -1.28; Ta -0.98 2.08 1.48; Ta 1.65 -1.93 1.06; Ta 2.16 1.14 1.28; Ta 0.66 2.66 -0.60; Ta -2.27 1.38 -1.03; Ta 0.39 -0.27 2.99; Ta -0.37 0.97 -3.02; N 1.57 -2.21 -2.36"}, "host_atoms_displaced_over_1_Å_at_the_start": {}, "rise_in_the_cell's_pressure_on_insertion_GPa": 1.97, "estimated_change_at_a_relaxed_volume_eV": {"solution_energy": -0.09, "barrier": -0.11}, "at_the_top": {"neighbours": {"Ta": {"count": 8, "shortest_Å": 2.59, "mean_Å": 2.77}}, "charge_e": -1.54, "volume_Å³": 22.4, "moment_μB": 0.0, "atoms_near": "Ta 1.21 -2.05 -1.01; Ta 1.44 -0.79 2.01; Ta -1.63 0.19 2.02; Ta -0.82 2.44 -0.52; Ta 1.40 1.14 -2.08; Ta -1.09 -0.61 -2.55; Ta -2.88 -0.43 -0.41; N -0.84 1.45 -2.49; Ta 3.15 0.59 0.17"}, "moving_most_across_the_top": "the guest", "at_the_end": {"neighbours": {"Ta": {"count": 9, "shortest_Å": 2.55, "mean_Å": 2.8}}, "charge_e": -1.75, "volume_Å³": 22.6, "moment_μB": 0.0}, "jump_Å": 2.97, "neighbours_left_behind": 6, "other_atoms_that_moved_over_1_Å": ["Ta 2.2", "Ta 1.9"], "band": [[0.0, 0.0], [0.1, 0.21], [0.3, 0.93], [0.4, 1.33], [0.6, 1.63], [0.8, 1.9], [1.4, 2.57], [1.8, 2.93], [2.1, 3.04], [2.5, 3.01], [3.0, 2.91]], "other_bands'_tops_eV": ["3.75", "3.48 (unfinished)", "4.16 (unfinished)", "4.76 (unfinished)"], "moved_with_spin": false, "rise_in_the_cell's_pressure_from_start_to_top_GPa": 1.0}}, {"cell": 3, "top_over_the_element_eV": {"r²SCAN": 1.02, "PBEsol": 0.98, "RPBE": 1.09}, "in_r²SCAN": {"start's_distance_from_the_void_Å": 0.2, "at_the_start": {"neighbours": {"Ta": {"count": 10, "shortest_Å": 2.59, "mean_Å": 2.8}}, "charge_e": -1.8, "volume_Å³": 20.9, "moment_μB": 0.0, "atoms_near": "Ta -2.04 0.29 1.57; Ta -0.21 -0.01 -2.59; Ta -1.19 -2.28 -0.43; Ta -0.03 2.25 1.38; Ta 1.79 1.67 -1.10; Ta -0.12 -1.72 2.21; Ta 2.43 -0.03 1.47; Ta 1.75 -2.19 -0.47; N 2.84 -0.22 -0.63; Ta -2.74 0.31 -1.57; Ta -1.21 2.78 -1.10; N 0.30 2.12 -2.52"}, "host_atoms_displaced_over_1_Å_at_the_start": {}, "rise_in_the_cell's_pressure_on_insertion_GPa": 2.15, "estimated_change_at_a_relaxed_volume_eV": {"solution_energy": -0.1, "barrier": -0.01}, "at_the_top": {"neighbours": {"Ta": {"count": 10, "shortest_Å": 2.64, "mean_Å": 2.98}}, "charge_e": -1.48, "volume_Å³": 22.8, "moment_μB": 0.0, "atoms_near": "Ta -1.19 -1.87 1.43; Ta -0.35 1.67 -2.02; Ta -2.61 0.64 -0.12; Ta 1.74 2.16 0.43; Ta 1.80 -1.85 1.22; Ta 0.89 -2.35 -1.39; N 2.73 0.22 1.03; Ta 2.78 0.01 -1.08; Ta -2.23 -2.00 -1.48; N 0.28 -3.43 0.50; Ta -1.44 3.13 0.47; N 0.29 3.41 -0.67; Ta -1.86 0.67 2.88"}, "moving_most_across_the_top": "the guest", "at_the_end": {"neighbours": {"Ta": {"count": 10, "shortest_Å": 2.65, "mean_Å": 2.89}}, "charge_e": -1.81, "volume_Å³": 23.5, "moment_μB": 0.0}, "jump_Å": 2.59, "neighbours_left_behind": 5, "other_atoms_that_moved_over_1_Å": ["Ta 2.2", "Ta 1.6"], "band": [[0.0, 0.0], [0.2, 0.38], [0.5, 0.85], [0.6, 0.91], [0.9, 0.94], [1.7, 1.29], [2.2, 1.12], [2.4, 1.02], [2.5, 0.84], [2.6, 0.68]], "other_bands'_tops_eV": ["1.34", "2.58", "2.58 (unfinished)"], "moved_with_spin": false, "rise_in_the_cell's_pressure_from_start_to_top_GPa": 0.09}}, {"cell": 3, "took_the_site_of_a_host_atom": "Ta", "doubts": ["Some of these results are doubtful; see the notes after them."], "top_over_the_element_eV": {"r²SCAN": 1.62, "PBEsol": 1.55, "RPBE": 1.51}, "in_r²SCAN": {"start's_distance_from_the_void_Å": 2.5, "at_the_start": {"neighbours": {"Ta": {"count": 9, "shortest_Å": 2.61, "mean_Å": 2.84}}, "charge_e": -1.59, "volume_Å³": 22.4, "moment_μB": 0.0, "atoms_near": "Ta -1.10 -2.32 -0.51; Ta 0.27 1.49 -2.20; Ta -1.53 0.75 2.06; Ta 2.58 0.51 -0.77; Ta 2.01 -2.08 0.29; Ta 0.95 2.72 0.45; Ta 2.09 0.41 2.02; Ta -2.65 0.70 -1.16; N 0.48 1.74 2.42; Ta 1.24 -1.46 -2.44; N 0.30 -2.99 1.14"}, "host_atoms_displaced_over_1_Å_at_the_start": {"Ta": 3}, "rise_in_the_cell's_pressure_on_insertion_GPa": 2.19, "estimated_change_at_a_relaxed_volume_eV": {"solution_energy": -0.1, "barrier": -0.06}, "at_the_top": {"neighbours": {"Ta": {"count": 9, "shortest_Å": 2.61, "mean_Å": 2.88}}, "charge_e": -1.58, "volume_Å³": 23.3, "moment_μB": 0.0, "atoms_near": "Ta -1.27 -2.06 -0.97; Ta -1.59 0.95 1.93; Ta 0.18 1.58 -2.27; Ta 2.53 0.69 -0.92; Ta 2.15 -1.82 0.29; Ta 2.15 0.63 1.92; Ta 0.89 2.84 0.33; N 0.46 1.91 2.31; Ta -2.69 0.88 -1.28; Ta 1.20 -1.32 -2.64"}, "moving_most_across_the_top": "N, 3.8 Å from the guest", "at_the_end": {"neighbours": {"Ta": {"count": 8, "shortest_Å": 2.6, "mean_Å": 2.83}}, "charge_e": -1.58, "volume_Å³": 23.6, "moment_μB": 0.0}, "jump_Å": 2.07, "neighbours_left_behind": 5, "other_atoms_that_moved_over_1_Å": ["N 2.4"], "band": [[0.0, 0.0], [0.1, 0.08], [0.1, 0.5], [0.1, 1.23], [0.2, 1.78], [0.2, 0.52], [0.1, -0.25], [0.5, 0.02], [1.2, 0.74], [1.7, 0.87], [2.1, 0.94]], "band's_warnings": ["neb_end_point"], "other_bands'_tops_eV": ["3.26", "2.84 (unfinished)", "3.18 (unfinished)", "3.38 (unfinished)", "4.10 (unfinished)"], "moved_with_spin": false, "rise_in_the_cell's_pressure_from_start_to_top_GPa": 0.53}, "notes_on_the_results": {"doubts": ["The motion across the top is chiefly that of other atoms, so the barrier of the hopping atom's own step may differ."]}}], "run_times": ["a search for paths on the learned potential PET-MAD-S 1.6 (101 atoms): 3,750 s on 16 vCPUs (AMD EPYC).", "r²SCAN relaxations and elastic bands in our DFT code, for a guest in a void, 12 runs (101 atoms): 48 to 149 s each on one H100.", "searches for saddles and their ends with a learned potential, and not DFT, 6 runs (101 atoms): 32 to 78 s each on one shared H100.", "searches for lower electronic states, and single points in r²SCAN, PBEsol and RPBE, in our DFT code, 7 runs (100 to 101 atoms): 65 to 171 s each on one H100.", "r²SCAN relaxation of an element's crystal in our DFT code (1 atoms): 7 s on 8 vCPUs (AMD EPYC).", "PBEsol relaxation of an element's crystal in our DFT code (1 atoms): 7 s on 8 vCPUs (AMD EPYC).", "RPBE relaxation of an element's crystal in our DFT code (1 atoms): 7 s on 8 vCPUs (AMD EPYC).", "searches for lower electronic states, and single points in r²SCAN, PBEsol and RPBE, in our DFT code, 2 runs (100 atoms): 51 to 53 s each on one H200."]}